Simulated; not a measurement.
{"formula": "C6H6CdN8O4", "space_group": "C2/c", "property": "refractive index and optical absorption", "method": {"name": "r²SCAN+rVV10 by independent particles, moved to HSE06's gap, without excitons, local fields, phonons or spin–orbit coupling", "program": "dft", "known_error": "In our tests on 54 crystals with direct gaps over 1.2 eV, it missed the refractive index measured below the gap by 3% on average, while Abbe numbers were about a quarter too high, and absorption near the edge was often only half the measured."}, "notes": ["Local fields, which are strong in a molecule or a molecular ion, would lower the index most along its bonds, and can halve the birefringence, though they hardly changed a carbonate's.", "The remaining notes are on the crystal's structure and ground state.", "The gap in r²SCAN+rVV10 is typically 20 to 30% too narrow, by our tests."], "structure": {"cell": {"a": 14.634, "b": 8.61, "c": 9.43, "beta": 117.33}, "sites": [["Cd", "4e", 0, 0.0374, 0.25], ["C", "8f", 0.0334, 0.2341, 0.5482], ["C", "8f", 0.0882, 0.3557, 0.6789], ["C", "8f", 0.2241, 0.106, 0.245], ["O", "8f", 0.0337, 0.1541, 0.9377], ["O", "8f", 0.0573, 0.2278, 0.4369], ["N", "8f", 0.1629, 0.4736, 0.055], ["N", "8f", 0.1747, 0.0231, 0.3056], ["N", "8f", 0.1757, 0.4241, 0.6702], ["N", "8f", 0.2469, 0.0576, 0.9297], ["H", "8f", 0.0332, 0.4481, 0.6629], ["H", "8f", 0.1138, 0.3044, 0.7967], ["H", "8f", 0.1898, 0.1795, 0.141]], "relaxed_in": "r²SCAN+rVV10", "starting_structure": "a measured one from the Crystallography Open Database"}, "values": {"refractive_index_at_long_wavelengths": 1.67, "electronic_permittivity": 2.79, "refractive_index_at_589_nm": 1.69, "refractive_index_at_589_nm_by_polarisation": {"along b": 1.62, "nearly perpendicular to the ab plane": 1.66, "at 4° from a": 1.78}, "birefringence_at_long_wavelengths": 0.154, "birefringence_at_589_nm": 0.163, "abbe_number": 46, "onset_of_direct_absorption_at_1_per_μm_eV": 5.79, "onset_above_band_gap_eV": 0.02, "onset_of_direct_absorption_at_10_per_μm_eV": 5.83, "direct_absorption_at_589_nm_per_μm": 0, "efficiency_of_an_ideal_solar_cell_0.5_μm_thick_by_direct_absorption_percent": 0.0}, "ground_state": {"method": "r²SCAN+rVV10", "program": "dft", "energy_above_hull_meV_per_atom": 278, "magnetic_order": "none"}, "notes_on_the_results": {"notes": ["Every transition is moved up by 1.34 eV, which makes the least direct gap 5.79 eV, as in HSE06. That is also its band gap, to within 0.02 eV.", "The transition across r²SCAN+rVV10's least direct gap, at Γ, is forbidden or nearly so: its Kane energy 2|p|²/m is under 0.01 eV. The first transition at that point whose mean Kane energy is 1 eV or more lies 1.73 eV higher. But absorption is strong just above that gap, so the transition across the least direct gap doesn't describe the edge.", "The polarisations' onsets lie close together: their spread, from where one reaches 1 per μm to where all do, is 0.06 eV.", "Up to 13 eV, the mean ε₂, smoothed, has peaks of 0.89 at 6.1 eV, 4.1 at 7.8 eV and 4.4 at 8.2 eV.", "The onsets share the error of HSE06's gap. In our tests on crystals other than halides to which it gave 4 to 6 eV, HSE06 missed 14 measured band gaps by 0.4 eV on average, nearly always too narrow, and 28 edges of absorption by as much, either way."]}, "run_times": {"this_property": ["HSE06 single point with band energies (50 atoms, 16 k-points, bands at 7 k-points): 43 s on 16 vCPUs (AMD EPYC).", "r²SCAN+rVV10 single point with independent-particle optics, 2 runs (50 atoms, 36 k-points): 25 s (1 k-point for the optics, 77 empty bands) and 7.1 min (125 empty bands) on 16 vCPUs (AMD EPYC).", "Together these used 2.2 vCPU-hours."]}}